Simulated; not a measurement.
{"formula": "RbSrUCl6", "space_group": "P-31c", "property": "magnetic ordering temperature, exchange couplings and magnons", "method": {"name": "r²SCAN+U (U = 1 eV on uranium) fit to collinear orders' energies, with a classical Monte Carlo", "program": "The DFT code and UppASD 6.0.2", "known_error": "Our tests had too few crystals with such spins to give its error."}, "notes": ["These values belong to the calculated collinear order, which may well not be the real one, and another order would have others.", "The couplings are from the energies of collinear orders, with the relaxed crystal held. 9 runs were made, in cells of up to 36 atoms. The k-meshes have 9 to 18 points.", "The remaining notes are on the crystal's structure and ground state.", "The ground state's moments on uranium are the spins alone, without the orbital moments that spin–orbit coupling brings. The real moments on uranium, and their order, may be quite different, or they may vanish.", "In our tests on UO₂, CeO₂ and CeF₃, the gap in r²SCAN+U was about 1 to 3 eV too narrow (against the measured gaps in Chen and Kaltsoyannis, J. Phys. Chem. C 126, 11426, 2022; Lukens et al., Chemical Science, 2023; and Itoh et al., Journal of Luminescence, 2009).", "With spin–orbit coupling a gap in r²SCAN+U is usually too narrow, so it needn't be nearer the real one than the gap without.", "r²SCAN+U can choose the wrong magnetic order, or give one to a crystal that really has none."], "caution": "Some of these results are doubtful; see the notes after them.", "structure": {"cell": {"a": 7.511, "c": 13.534}, "sites": [["Rb", "2b", 0, 0, 0], ["Sr", "2c", "1/3", "2/3", 0.25], ["U", "2d", "2/3", "1/3", 0.25], ["Cl", "12i", 0.0119, 0.3748, 0.6358]], "relaxed_in": "r²SCAN+U (U = 1 eV on uranium)", "starting_structure": "a calculated one from the Alexandria database"}, "values": {"curie_temperature_K": null}, "ground_state": {"method": "r²SCAN+U", "program": "dft", "energy_above_hull_meV_per_atom": 51, "magnetic_order": "ferromagnetic", "kind_of_order_is_decided_in_this_method": false}, "notes_on_the_results": {"notes": ["Because of the f moments of U, none of the figures below is given as a value.", "They are fitted to E = −Σ J e·e over pairs of unit vectors, so a positive J favours parallel spins. There are 2 couplings, out to 8.0 Å, which take in those of longer bonds. The fit misses the energies by 0.00 meV per spin, where those energies span 0.04 meV per spin. The spins are U 3.0 μB, by the orders' net moments. Spin–orbit coupling is left out, and the functional describes the f moments of U badly, so what follows may be far from the truth.", "No coupling reaches 0.01 meV, so its spins are as good as free, and there are no values.", "The remaining notes are on the crystal's structure and ground state.", "The magnetic order is undecided, since the lowest states are too close to rank with confidence. The spins lie 7.5 Å or more apart and hardly couple, so they would be paramagnetic at all but the lowest temperatures."]}, "run_times": {"this_property": ["r²SCAN+U single point, 2 runs (18 atoms, 18 k-points, spin-polarised): 65 to 82 s each on 4 vCPUs (Intel Xeon).", "r²SCAN+U single point, 7 runs (36 atoms, spin-polarised): from 41 s (9 k-points) to 2.1 min (12 k-points) on 16 vCPUs (Intel Xeon), summing to 7.0 min.", "Together these used 2.0 vCPU-hours."]}}